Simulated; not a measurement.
{"material": "amorphous Mg₀.₆Zr₀.₄O₁.₄ on 4H-SiC", "family": "amorphous insulators on GaN and silicon carbide", "design": {"channel": "4H-SiC", "host": "Mg", "guest": "Zr", "share": 0.4, "nitrogen": 0}, "what": "one cell of amorphous Mg₀.₆Zr₀.₄O₁.₄", "formula": "Mg28Zr19O66", "method": "Quenched from the melt with the learned potential PET-MAD, which also gave the vibrations, and relaxed with its cell in r²SCAN (our DFT code). The gap with vibrations is from one snapshot, so its difference from the gap at rest is noisy. A gap is at Γ. It passes over one filled level for every 20 anions, and up to as many empty ones that are spread over fewer than ten atoms. The optical permittivity is from r²SCAN in VASP.", "check_against_measurements": {"summary": "Barriers for holes were compared with 18 photoemission values from three groups, mostly of simple oxides on GaN. A change of insulator within one group's values was 0.63 eV off, against 1.03 eV for predicting no change, but among the metal oxides alone it was hardly better than predicting no change. Barriers for electrons failed the same check (1.6 eV off, no better than no change), and oxynitrides, the interface's own dipole and the other properties are unchecked.", "properties": {"barrier for holes": {"bar": "missed, with an error in a change of 0.63 eV, where 0.5 was allowed and predicting no change gives 1.03", "least_change_taken_as_resolved": "0.65 eV"}}, "failed": {"barrier for electrons": "an error in a change of 1.63 eV, against a bar of 0.50 and 1.60 for predicting no change"}}, "known_limit": "Against 12 measured cases on GaN and SiC, ten of this method's conduction edges were within about 0.8 eV, as often high as low. MgO's was about 3 eV too low, and that of an oxide of Al and Ti 1.5 eV too high. So a change in the barrier for electrons between insulators was no better than predicting none.", "caveats": ["By our own rule, a cell is partly crystallised if its cations' strongest Bragg peak is over half a perfect crystal's. Glassy ones have 0.15 to 0.4 of it, and some lie between.", "The hybrid's gaps of these glasses can miss those of real films by about 2 eV either way. Silica's is 9.9 eV against a measured 8.9 (Afanas'ev and Stesmans, 2000), and MgO's barriers on GaN are 2.3 eV for holes and 0.1 for electrons, against a measured 1.2 and 2.8 (Supardan and colleagues, 2019)."], "quench_ps": 14.7, "partly_crystallised": false, "density_g_cm3": 4.16, "optical_permittivity_zz": 3.645, "gap_ev": {"r2scan": 4.229, "hse06": 5.278, "dielectric_dependent_pbe0": 6.26, "dielectric_dependent_pbe0_with_vibrations": 5.985}, "cations": {"Mg": {"anions_around": 4.857, "median_bond_angstrom": 2.04}, "Zr": {"anions_around": 6.158, "median_bond_angstrom": 2.116}}, "largest_force_left_ev_angstrom": 0.032, "structure_from_learned_potential": {"lattice_angstrom": [[11.156, 0.0, 0.0], [0.0, 11.156, 0.0], [0.0, 0.0, 11.156]], "sites_fractional": [["Zr", 0.8649, 0.4092, 0.0055], ["Mg", 0.2057, 0.8348, 0.4013], ["Mg", 0.2137, 0.1879, 0.7084], ["Mg", 0.1154, 0.6902, 0.5986], ["Mg", 0.6215, 0.9373, 0.2735], ["O", 0.5214, 0.2224, 0.1698], ["O", 0.8719, 0.7738, 0.2167], ["O", 0.3592, 0.8405, 0.4943], ["Mg", 0.8001, 0.5902, 0.5306], ["Zr", 0.6496, 0.0688, 0.7944], ["O", 0.0186, 0.8829, 0.009], ["O", 0.6538, 0.6162, 0.4241], ["Mg", 0.5725, 0.5562, 0.0068], ["O", 0.2248, 0.2558, 0.267], ["O", 0.5809, 0.6583, 0.8532], ["O", 0.711, 0.3812, 0.3155], ["O", 0.8438, 0.7587, 0.8611], ["O", 0.7426, 0.9432, 0.6686], ["O", 0.4666, 0.4118, 0.0238], ["Mg", 0.1456, 0.234, 0.9748], ["O", 0.6913, 0.4304, 0.9674], ["Zr", 0.5286, 0.5534, 0.7138], ["Mg", 0.6902, 0.1079, 0.065], ["Mg", 0.6449, 0.3666, 0.1492], ["O", 0.0661, 0.1458, 0.1172], ["O", 0.4258, 0.3453, 0.3528], ["Zr", 0.2658, 0.2516, 0.4574], ["O", 0.1202, 0.2004, 0.5546], ["O", 0.3501, 0.5942, 0.7117], ["Mg", 0.884, 0.4257, 0.3544], ["O", 0.5405, 0.0709, 0.6508], ["Zr", 0.7059, 0.7765, 0.7464], ["Mg", 0.8106, 0.186, 0.2628], ["O", 0.6716, 0.0965, 0.3225], ["O", 0.3112, 0.2388, 0.0226], ["O", 0.8701, 0.4057, 0.5336], ["O", 0.8659, 0.7335, 0.6191], ["Zr", 0.201, 0.8432, 0.1261], ["O", 0.3031, 0.5061, 0.1837], ["Zr", 0.9533, 0.046, 0.0214], ["O", 0.8387, 0.1737, 0.6203], ["Mg", 0.3891, 0.0013, 0.5696], ["O", 0.5873, 0.4386, 0.5843], ["Mg", 0.9219, 0.6244, 0.7605], ["Mg", 0.0709, 0.4506, 0.8471], ["O", 0.5971, 0.9191, 0.4508], ["O", 0.8387, 0.03, 0.1602], ["O", 0.6083, 0.8955, 0.8596], ["O", 0.5758, 0.7173, 0.6228], ["Mg", 0.0638, 0.3074, 0.212], ["Mg", 0.3355, 0.3864, 0.9041], ["O", 0.5602, 0.1394, 0.9374], ["O", 0.0763, 0.6869, 0.1156], ["O", 0.3645, 0.1035, 0.42], ["O", 0.7072, 0.7125, 0.0607], ["O", 0.5744, 0.9714, 0.1056], ["Mg", 0.1419, 0.525, 0.0957], ["Zr", 0.1503, 0.9342, 0.8074], ["O", 0.7579, 0.5473, 0.7103], ["O", 0.3044, 0.994, 0.1296], ["O", 0.4233, 0.5943, 0.3914], ["O", 0.1087, 0.9291, 0.2685], ["O", 0.9509, 0.5626, 0.9249], ["O", 0.13, 0.67, 0.4198], ["O", 0.9865, 0.9717, 0.733], ["Zr", 0.6908, 0.0708, 0.5088], ["Zr", 0.5703, 0.8147, 0.0182], ["O", 0.285, 0.7469, 0.2489], ["Mg", 0.9593, 0.242, 0.5064], ["Mg", 0.5148, 0.1814, 0.3466], ["Mg", 0.5727, 0.3156, 0.9045], ["O", 0.0857, 0.8589, 0.5341], ["O", 0.3442, 0.2701, 0.6186], ["O", 0.1949, 0.3322, 0.8085], ["O", 0.0547, 0.375, 0.038], ["O", 0.0727, 0.5444, 0.6945], ["O", 0.2561, 0.8468, 0.9431], ["Mg", 0.9297, 0.1399, 0.7727], ["Zr", 0.2948, 0.6832, 0.8649], ["Mg", 0.5157, 0.2705, 0.6423], ["Zr", 0.7869, 0.3645, 0.6858], ["O", 0.5814, 0.533, 0.1944], ["O", 0.4326, 0.6968, 0.0283], ["O", 0.0786, 0.1092, 0.8762], ["Zr", 0.7291, 0.6441, 0.251], ["O", 0.867, 0.5971, 0.37], ["O", 0.8116, 0.0841, 0.9042], ["O", 0.9467, 0.2625, 0.3341], ["O", 0.8604, 0.9901, 0.4369], ["O", 0.7894, 0.2632, 0.1022], ["O", 0.2258, 0.435, 0.4907], ["Mg", 0.4327, 0.0953, 0.0592], ["Mg", 0.2322, 0.4472, 0.6642], ["Mg", 0.9273, 0.9302, 0.2811], ["Zr", 0.3741, 0.3368, 0.1654], ["O", 0.47, 0.3997, 0.7901], ["O", 0.6048, 0.2297, 0.4929], ["O", 0.2685, 0.0192, 0.7119], ["O", 0.8497, 0.5414, 0.1343], ["O", 0.6578, 0.2562, 0.7574], ["O", 0.5719, 0.768, 0.2594], ["Mg", 0.1951, 0.0855, 0.227], ["Mg", 0.4305, 0.6454, 0.206], ["O", 0.2248, 0.5402, 0.9339], ["O", 0.9084, 0.337, 0.821], ["Mg", 0.005, 0.65, 0.2835], ["Zr", 0.2383, 0.5457, 0.3568], ["Zr", 0.5695, 0.449, 0.4041], ["Zr", 0.9257, 0.9028, 0.5823], ["Zr", 0.511, 0.757, 0.4534], ["Zr", 0.9067, 0.7125, 0.031], ["O", 0.1672, 0.7598, 0.7563], ["O", 0.08, 0.4828, 0.2674]]}, "structure_after_r2scan": {"lattice_angstrom": [[10.867, -0.225, 0.029], [-0.225, 11.31, 0.136], [0.029, 0.136, 11.274]], "sites_fractional": [["Zr", 0.8697, 0.4152, 0.0041], ["Mg", 0.2123, 0.8332, 0.3911], ["Mg", 0.2086, 0.1853, 0.717], ["Mg", 0.1559, 0.6943, 0.5984], ["Mg", 0.6246, 0.9463, 0.2801], ["O", 0.5199, 0.233, 0.1732], ["O", 0.8758, 0.7713, 0.213], ["O", 0.3527, 0.8301, 0.5059], ["Mg", 0.796, 0.589, 0.5311], ["Zr", 0.6411, 0.0678, 0.8007], ["O", 0.0234, 0.8823, 0.9967], ["O", 0.651, 0.6265, 0.4238], ["Mg", 0.5735, 0.5649, 0.0086], ["O", 0.219, 0.2506, 0.269], ["O", 0.5424, 0.6524, 0.8457], ["O", 0.7111, 0.406, 0.3185], ["O", 0.8345, 0.7511, 0.859], ["O", 0.7435, 0.9456, 0.6783], ["O", 0.4618, 0.4206, 0.0209], ["Mg", 0.1353, 0.2418, 0.9657], ["O", 0.691, 0.4357, 0.9752], ["Zr", 0.5242, 0.5418, 0.7031], ["Mg", 0.6899, 0.116, 0.0658], ["Mg", 0.6523, 0.3735, 0.1551], ["O", 0.0538, 0.1524, 0.1099], ["O", 0.4187, 0.345, 0.3551], ["Zr", 0.2598, 0.2347, 0.4607], ["O", 0.1128, 0.1778, 0.5616], ["O", 0.345, 0.5814, 0.697], ["Mg", 0.8922, 0.4281, 0.3589], ["O", 0.5388, 0.062, 0.6559], ["Zr", 0.6937, 0.7834, 0.7523], ["Mg", 0.8241, 0.1725, 0.2572], ["O", 0.6753, 0.1028, 0.3279], ["O", 0.303, 0.2478, 0.0248], ["O", 0.8782, 0.4016, 0.5369], ["O", 0.8458, 0.7324, 0.6225], ["Zr", 0.2069, 0.8452, 0.1211], ["O", 0.2993, 0.5074, 0.1875], ["Zr", 0.9531, 0.0404, 0.0146], ["O", 0.8391, 0.1688, 0.6241], ["Mg", 0.3851, 0.9931, 0.5752], ["O", 0.5751, 0.4356, 0.5711], ["Mg", 0.9152, 0.6257, 0.7573], ["Mg", 0.0803, 0.4693, 0.8465], ["O", 0.5917, 0.9196, 0.4531], ["O", 0.8345, 0.0225, 0.1562], ["O", 0.6033, 0.894, 0.8756], ["O", 0.5736, 0.7175, 0.6225], ["Mg", 0.0612, 0.3089, 0.2092], ["Mg", 0.3332, 0.3935, 0.9018], ["O", 0.5591, 0.1448, 0.9411], ["O", 0.0825, 0.6899, 0.1176], ["O", 0.3643, 0.0964, 0.4258], ["O", 0.7064, 0.7108, 0.0574], ["O", 0.5679, 0.9851, 0.1178], ["Mg", 0.1462, 0.5334, 0.0915], ["Zr", 0.1621, 0.9234, 0.8152], ["O", 0.748, 0.5328, 0.7092], ["O", 0.2916, 0.0074, 0.1114], ["O", 0.4148, 0.5958, 0.3905], ["O", 0.1074, 0.9274, 0.2618], ["O", 0.9597, 0.5726, 0.925], ["O", 0.1472, 0.6615, 0.4148], ["O", 0.9984, 0.9459, 0.7282], ["Zr", 0.6917, 0.0698, 0.5148], ["Zr", 0.5725, 0.8251, 0.0462], ["O", 0.3047, 0.773, 0.2449], ["Mg", 0.9603, 0.2424, 0.5082], ["Mg", 0.5178, 0.1868, 0.3504], ["Mg", 0.5738, 0.3203, 0.906], ["O", 0.0841, 0.8425, 0.52], ["O", 0.3398, 0.2669, 0.6162], ["O", 0.1893, 0.3379, 0.8065], ["O", 0.0601, 0.3826, 0.0393], ["O", 0.0732, 0.5573, 0.6919], ["O", 0.2695, 0.8359, 0.9454], ["Mg", 0.9309, 0.1007, 0.7581], ["Zr", 0.3311, 0.6864, 0.8609], ["Mg", 0.515, 0.2689, 0.6405], ["Zr", 0.7969, 0.3598, 0.691], ["O", 0.5728, 0.5359, 0.1978], ["O", 0.4385, 0.7019, 0.0388], ["O", 0.077, 0.1081, 0.8685], ["Zr", 0.7331, 0.6422, 0.252], ["O", 0.871, 0.5992, 0.3735], ["O", 0.8116, 0.0803, 0.901], ["O", 0.9462, 0.2624, 0.338], ["O", 0.8603, 0.9817, 0.4358], ["O", 0.7923, 0.267, 0.1074], ["O", 0.1992, 0.4107, 0.4911], ["Mg", 0.4301, 0.1068, 0.0619], ["Mg", 0.2236, 0.443, 0.658], ["Mg", 0.9258, 0.9241, 0.2804], ["Zr", 0.3719, 0.3426, 0.1632], ["O", 0.47, 0.3916, 0.7875], ["O", 0.6074, 0.2204, 0.4994], ["O", 0.2757, 0.0238, 0.7217], ["O", 0.8513, 0.5468, 0.1311], ["O", 0.6574, 0.2546, 0.759], ["O", 0.5831, 0.7756, 0.2521], ["Mg", 0.1838, 0.088, 0.2136], ["Mg", 0.4263, 0.6482, 0.2106], ["O", 0.2379, 0.5499, 0.9294], ["O", 0.9113, 0.3574, 0.83], ["Mg", 0.0117, 0.6524, 0.2826], ["Zr", 0.2299, 0.5232, 0.3617], ["Zr", 0.5593, 0.4614, 0.3972], ["Zr", 0.9285, 0.8892, 0.5761], ["Zr", 0.5089, 0.7573, 0.4571], ["Zr", 0.907, 0.7113, 0.0284], ["O", 0.209, 0.7698, 0.7467], ["O", 0.0689, 0.4802, 0.2675]]}, "run_times": ["r²SCAN and HSE06 on the channel's crystal in our DFT code (8 atoms): 8 s on 16 vCPUs (Intel Xeon).", "melt, quench and vibrations of the glass with PET-MAD, 6 runs (113 atoms): 1,947 to 2,046 s each on 4 vCPUs (AMD EPYC).", "r²SCAN relaxation of the glass in our DFT code, 6 runs (113 atoms): 136 to 338 s each on 16 vCPUs (AMD EPYC, Intel Xeon).", "levels of the glass in our DFT code, once with HSE06 and twice with dielectric-dependent PBE0, 6 runs (113 atoms): 216 to 600 s each on 16 vCPUs (AMD EPYC, Intel Xeon).", "melt and quench of the insulator on the channel with PET-MAD, 10 runs (288 atoms): 755 to 1,910 s each on 16 vCPUs (AMD EPYC, Intel Xeon).", "r²SCAN relaxation of the stack in our DFT code, 10 runs (384 atoms): 189 to 388 s each on 16 vCPUs (AMD EPYC, Intel Xeon)."]}